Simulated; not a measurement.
{"formula": "CsCu2Se2", "space_group": "I4/mmm", "property": "Bader charges", "method": {"name": "r²SCAN, with Bader's analysis of the density", "program": "our DFT code", "known_error": "In our tests on over 100 crystals, our DFT code's and VASP's mean charges of an element differed by 0.01 e in the median, and by about 0.3 e at most, in perchlorates, where our DFT code's match a calculation with all the electrons."}, "notes": ["A Bader charge is not an oxidation state: in a salt it's usually smaller, and in an alloy it also counts how the atoms share the space.", "Our own script averages the atoms' charges, and gives any maximum of the density on a bond between two like atoms of a non-metal or metalloid to those atoms.", "Electrons between the atoms, as in an electride, count as an atom's unless the density has a maximum there."], "structure": {"cell": {"a": 4.011, "c": 14.952}, "sites": [["Cs", "2a", 0, 0, 0], ["Cu", "4d", 0, 0.5, 0.25], ["Se", "4e", 0, 0, 0.345]], "relaxed_in": "r²SCAN", "starting_structure": "a calculated one from the Open Quantum Materials Database"}, "values": {"mean_charges_e": {"Cs": 0.78, "Cu": 0.45, "Se": -0.84}, "mean_basin_volumes_Å3": {"Cs": 34.3, "Cu": 13.7, "Se": 29.3}}, "ground_state": {"method": "r²SCAN", "program": "our DFT code", "energy_above_hull_meV_per_atom": 0, "magnetic_order": "none"}, "run_times": {"this_property": ["Our DFT code, r²SCAN single point with Bader charges (5 atoms, 800 k-points): 26 s on 4 vCPUs (Intel Xeon)."]}}